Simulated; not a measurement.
{"formula": "LiMgVO4", "space_group": "Cmcm", "property": "relaxed structure and ground state", "method": {"name": "PBE", "program": "dft", "in_general": "The crystal is relaxed with density functional theory in a plane-wave PAW code, using PBE, a GGA functional, with spin. DFT starts from a learned potential's guess (PET-MAD or PET-OMat) where that lies near the starting structure, and from the starting structure too where the guess goes far. A few collinear magnetic orders are tried wherever a moment survives, and the relaxation keeps the starting symmetry unless such an order lowers it. All this is at 0 K, for perfectly ordered crystals, without zero-point energy, spin–orbit coupling, a Hubbard U or long-range dispersion forces."}, "values": {"volume_Å3_per_atom": 11.07, "density_g_per_cm3": 3.13, "formation_energy_eV_per_atom": -2.527, "band_gap_eV": 3.4, "least_direct_gap_eV": 3.57, "magnetic_order": "none"}, "structure": {"cell": {"a": 5.691, "b": 8.663, "c": 6.285}, "sites": [["Li", "4c", 0, 0.338, 0.25], ["Mg", "4a", 0, 0, 0], ["V", "4c", 0, 0.6455, 0.25], ["O", "8f", 0, 0.2415, 0.5306], ["O", "8g", 0.2443, 0.5207, 0.25]], "relaxed_in": "PBE", "starting_structure": "a measured one from the Crystallography Open Database", "before_relaxation": {"space_group": "Cmcm", "cell": {"a": 5.628, "b": 8.612, "c": 6.238}, "sites": [["Li", "4c", 0, 0.3359, 0.25], ["Mg", "4a", 0, 0, 0], ["V", "4c", 0, 0.649, 0.25], ["O", "8f", 0, 0.2416, 0.5314], ["O", "8g", 0.2474, 0.5191, 0.25]]}}, "measured": ["Measured at 293 K: a = 5.628 Å, b = 8.612 Å and c = 6.238 Å (European Journal of Solid State and Inorganic Chemistry 25, 609, 1988; COD 4030193). The relaxed volume is 2.5% larger. In the measured cell, the relaxed fractional coordinates put every atom within 0.03 Å of its measured place."], "notes_on_the_results": {"notes": ["Relaxed LiMgVO₄: space group Cmcm, 14 atoms in the primitive cell, 11.07 Å³ per atom, 3.13 g/cm³", "Neighbours: Li has 4 O (2 at 1.95 and 2 at 2.11 Å) [LiO₄, with angles of 83, 109 and 129°]. Mg has 6 O (2 at 2.10 and 4 at 2.15 Å) [MgO₆ octahedron, angles 85 to 95°]. V has 4 O (2 at 1.69 and 2 at 1.76 Å) [VO₄ tetrahedron, angles 104 to 111°]. O1 has 1 V at 1.69 Å, 1 Li at 1.95 Å and 1 Mg at 2.10 Å. O2 has 1 V at 1.76 Å, 1 Li at 2.11 Å and 2 Mg at 2.15 Å. The shortest Li–V distance is 2.66 Å, Mg–Mg 3.14 Å, Li–Mg 3.32 Å and Mg–V 3.45 Å.", "Formation energy: −2.527 eV per atom, from bcc Li (space group Im-3m), hcp Mg (space group P6_3/mmc), bcc V (space group Im-3m) and O₂ molecules.", "Magnetism: no moments survive from a start with parallel spins.", "Band gap (PBE): 3.40 eV, indirect, from the zone-boundary point k = (0, 1, 0) to Γ. The least direct gap is 3.57 eV, at the zone-boundary point k = (0, 1, 0). Here k is in the reciprocal axes of the conventional cell."]}, "run_times": {"this_calculation": ["PBE single point, 2 runs (14 atoms): 6 s (60 k-points, spin-polarised) and 7 s (240 k-points) on 4 vCPUs (AMD EPYC).", "PBE relaxation (14 atoms, 60 k-points, 6 steps): 7 s on 4 vCPUs (AMD EPYC).", "PBE single point with band energies, 2 runs (14 atoms, 60 k-points): 3 s (bands at 8 k-points) and 7 s (bands at 91 k-points) on 4 vCPUs (AMD EPYC).", "Together these used 2.0 vCPU-minutes."]}}